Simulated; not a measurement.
{"formula": "Ag8SnSe6", "space_group": "Pmn2_1", "property": "relaxed structure and ground state", "method": {"name": "MS2", "program": "VASP 6.6.1", "in_general": "The crystal is relaxed with density functional theory in VASP, a plane-wave PAW code, using MS2, a meta-GGA functional, with spin. DFT starts from a learned potential's guess (PET-MAD or PET-OMat) where that lies near the starting structure, and from the starting structure too where the guess goes far. A few collinear magnetic orders are tried wherever a moment survives, and the relaxation keeps the starting symmetry unless such an order lowers it. All this is at 0 K, for perfectly ordered crystals, without zero-point energy, spin–orbit coupling, a Hubbard U or long-range dispersion forces. VASP gives the energies, forces and stresses, and our own optimiser moves the atoms and the cell, with the stress corrected for the finite cutoff. In our tests, runs on one structure settled in states up to 0.17 eV per atom apart, and volumes were up to 8% too small."}, "structure": {"cell": {"a": 8.021, "b": 7.735, "c": 10.912}, "sites": [["Ag", "2a", 0, 0.1247, 0], ["Ag", "2a", 0, 0.2074, 0.4239], ["Ag", "4b", 0.2234, 0.6804, 0.0931], ["Ag", "4b", 0.2141, 0.6134, 0.8226], ["Ag", "4b", 0.1876, 0.0366, 0.2202], ["Sn", "2a", 0, 0.7479, 0.473], ["Se", "2a", 0, 0.3203, 0.1989], ["Se", "2a", 0, 0.4961, 0.6238], ["Se", "2a", 0, 0.7943, 0.9507], ["Se", "2a", 0, 1.0081, 0.6142], ["Se", "4b", 0.2378, 0.2533, 0.844]], "relaxed_in": "MS2", "starting_structure": "a measured one from the Crystallography Open Database", "before_relaxation": {"space_group": "Pmn2_1", "cell": {"a": 7.917, "b": 7.822, "c": 11.045}, "sites": [["Ag", "2a", 0, 0.1106, 0], ["Ag", "2a", 0, 0.2229, 0.4368], ["Ag", "4b", 0.1839, 0.6562, 0.1106], ["Ag", "4b", 0.2044, 0.6023, 0.8099], ["Ag", "4b", 0.2058, 0.0287, 0.2284], ["Sn", "2a", 0, 0.7501, 0.4726], ["Se", "2a", 0, 0.303, 0.1999], ["Se", "2a", 0, 0.497, 0.6628], ["Se", "2a", 0, 0.784, 0.9569], ["Se", "2a", 0, 0.992, 0.6109], ["Se", "4b", 0.2387, 0.2485, 0.8506]]}}, "values": {"volume_Å3_per_atom": 22.57, "density_g_per_cm3": 7.14, "formation_energy_eV_per_atom": -0.089, "band_gap_eV": 0.16, "least_direct_gap_eV": 0.16, "magnetic_order": "none"}, "measured": ["Measured at an unlisted temperature: a = 7.917 Å, b = 7.822 Å and c = 11.045 Å (Gulay et al., Journal of Alloys and Compounds, 2002; COD 1509989). The relaxed volume is 1.0% smaller. In the measured cell, the relaxed fractional coordinates put the farthest atom 0.39 Å from its measured place. One Ag atom's nearest neighbours in the measured crystal include Se at 2.44 Å, and in the relaxed one those two lie 2.91 Å apart."], "notes_on_the_results": {"notes": ["Relaxed Ag₈SnSe₆: space group Pmn2_1, 30 atoms in the primitive cell, 22.57 Å³ per atom, 7.14 g/cm³", "Neighbours: Ag1 has 4 Se (1 at 2.61, 1 at 2.65 and 2 at 2.74 Å) and 2 Ag at 2.92 Å [AgSe₄, with angles of 88, 103, 108 and 137°]. Ag2 has 3 Se (1 at 2.59, 1 at 2.61 and 1 at 3.12 Å) and 6 Ag (2 at 2.90, 2 at 2.99 and 2 at 3.01 Å). Ag3 has 5 Se (3 at 2.53 to 2.80 and 2 at 3.28 to 3.51 Å) and 4 Ag at 3.00 to 3.42 Å. Ag4 has 4 Se at 2.62 to 2.91 Å and 3 Ag (1 at 2.90, 1 at 3.00 and 1 at 3.03 Å) [AgSe₄, with angles of 78 to 136°]. Ag5 has 3 Se (1 at 2.67, 1 at 2.69 and 1 at 2.78 Å) and 5 Ag at 2.92 to 3.10 Å. Sn has 4 Se (3 at 2.53 and 1 at 2.55 Å) [SnSe₄ tetrahedron, angles 102 to 112°]. Se1 has 8 Ag (6 at 2.61 to 2.71 and 2 at 3.51 Å). Se2 has 1 Sn at 2.55 Å and 5 Ag (2 at 2.63, 2 at 2.91 and 1 at 3.12 Å). Se3 has 5 Ag (2 at 2.53, 1 at 2.61 and 2 at 2.62 Å). Se4 has 1 Sn at 2.53 Å and 5 Ag (1 at 2.59, 2 at 2.78 and 2 at 3.28 Å). Se5 has 1 Sn at 2.53 Å and 4 Ag (1 at 2.69, 1 at 2.74 and 2 at 2.80 Å). The shortest Ag–Sn distance is 3.59 Å.", "DFT ends in this structure both from the starting structure and from a learned potential's guess.", "Formation energy: −0.089 eV per atom, from fcc Ag (space group Fm-3m), white Sn (space group I4_1/amd; MS2 puts this form 101 meV per atom lower than grey Sn) and trigonal Se (space group P3_121).", "Magnetism: no moments survive from a start with parallel spins.", "Band gap (MS2): 0.16 eV, direct, at Γ."]}, "run_times": {"this_calculation": ["The learned potential PET-MAD, first guess at the structure, which DFT may not use (30 atoms): 13 s on 4 vCPUs (AMD EPYC).", "VASP, MS2 single point, 5 runs (30 atoms): from 8.9 min (8 k-points, spin-polarised, light settings) to 23 min (32 k-points) on 16 vCPUs, summing to 87 min.", "The learned potential PET-OMat, finite-difference Hessian to precondition DFT's relaxation, 2 runs (30 atoms): 13 to 14 s each on 4 vCPUs (AMD EPYC).", "VASP, MS2 relaxation, 2 runs (30 atoms): 32 min (3×3×3 k-mesh, 5 steps) and 3.1 h (18 k-points, 21 steps) on 16 vCPUs (Intel Xeon).", "VASP, MS2 single point with band energies (30 atoms, 36 k-points, bands at 76 k-points): 1.8 h on 16 vCPUs (AMD EPYC).", "Together these used 109 vCPU-hours."]}}